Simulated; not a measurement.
{"formula": "SrYCuS3", "space_group": "Cmcm", "property": "dielectric response", "method": {"name": "r²SCAN perturbation theory, at 0 K", "program": "dft", "known_error": "In our tests against measurements, in r²SCAN, electronic permittivities over 5, in transition metals' compounds, were typically 16% too high (12 crystals), and static ones under 20 in those compounds were 13% off (10, mostly measured at room temperature)."}, "notes": ["Our six compounds of Cu had electronic permittivities 15 to 38% too high.", "The indices and the reflectance, at normal incidence, hold well below the gap and above the vibrations, and the polarisability is by Clausius and Mossotti's relation. A single permittivity is a mean over directions, and the single index and the reflectance follow from the mean electronic permittivity. The principal indices are listed lowest first, and the birefringence is their spread.", "Tensors have x along a and y in the plane of a and b, and a Born tensor is that of the atom at its site's listed position, with a row for each direction of the field. An element's sites are numbered in the structure's order.", "The listed frequencies are harmonic, at Γ and transverse, with each degenerate set given once. Stability away from Γ wasn't calculated.", "The remaining notes are on the crystal's structure and ground state.", "r²SCAN puts Cu's and Ag's filled d levels too high, so such a compound's gap is typically 0.6 to 1.1 eV too narrow, and can close."], "caution": "Some of these results are doubtful; see the notes after them.", "structure": {"cell": {"a": 3.935, "b": 13.002, "c": 10.223}, "sites": [["Sr", "4c", 0, 0.2515, 0.25], ["Y", "4a", 0, 0, 0], ["Cu", "4c", 0, 0.5276, 0.25], ["S", "4c", 0, 0.9245, 0.25], ["S", "8f", 0, 0.3638, 0.5701]], "relaxed_in": "r²SCAN", "starting_structure": "a calculated one from the Alexandria database"}, "values": {"static_permittivity": 14.3, "electronic_permittivity": 5.98, "ionic_permittivity": 8.35, "refractive_index": 2.44, "principal_refractive_indices": [2.325, 2.501, 2.504], "birefringence": 0.179, "reflectance_below_the_gap": 0.176, "electronic_polarisability_Å3_per_formula_unit": 19.5, "static_permittivity_tensor": [[13.9, 0, 0], [0, 11.5, 0], [0, 0, 17.6]], "electronic_permittivity_tensor": [[6.27, 0, 0], [0, 5.41, 0], [0, 0, 6.26]], "born_charges_e": [{"site": "Sr", "mean": 2.78, "tensor": [[2.57, 0, 0], [0, 3.36, 0], [0, 0, 2.4]]}, {"site": "Y", "mean": 3.72, "tensor": [[4.32, 0, 0], [0, 2.33, 0.29], [0, 0.43, 4.52]]}, {"site": "Cu", "mean": 0.31, "tensor": [[0.38, 0, 0], [0, 0.35, 0], [0, 0, 0.19]]}, {"site": "S1", "mean": -2.24, "tensor": [[-2.0, 0, 0], [0, -1.83, 0], [0, 0, -2.89]]}, {"site": "S2", "mean": -2.28, "tensor": [[-2.63, 0, 0], [0, -2.1, 0.27], [0, 0.43, -2.11]]}], "infrared_active_frequencies_cm-1": [61, 93, 110, 113, 116, 133, 144, 171, 206, 213, 238, 250, 250, 274, 275, 286], "permittivity_that_each_adds": [1.13, 0.06, 0.03, 0.39, 0.72, 0.05, 0.9, 0.0, 2.44, 1.61, 0.02, 0.67, 0.04, 0.02, 0.21, 0.07], "other_optical_frequencies_cm-1": [74, 77, 79, 86, 101, 115, 126, 204, 216, 216, 231, 234, 236, 267, 272, 297, 303], "highest_polar_longitudinal_frequency_cm-1": 321}, "ground_state": {"method": "r²SCAN", "program": "dft", "energy_above_hull_meV_per_atom": 0, "magnetic_order": "none"}, "notes_on_the_results": {"notes": ["The k-mesh may be coarse for the vibrations. It wasn't refined further, since a small error in their forces would change the static permittivity by under 4%.", "Of the 8.35 that the ions add to the mean permittivity, 2.44 comes from the vibration at 206 cm⁻¹ (kinetic energy 67% S and 26% Y), 1.61 from that at 213 cm⁻¹ (62% S, 23% Y and 14% Cu) and 1.13 from that at 61 cm⁻¹ (50% Sr, 25% Y and 16% S). The polar vibrations' mean frequency, weighted by what each adds and taken over inverse squares, is 124 cm⁻¹.", "The lowest optical vibration's kinetic energy is 50% Sr, 25% Y and 16% S, and the highest one's 99% S.", "The structure's symmetry forbids piezoelectricity."]}, "run_times": {"this_property": ["r²SCAN DFPT Γ-point phonons, permittivity and Born charges with their ground state (12 atoms, 81 k-points, further k-points of its own for the field's response): 71 s on 16 vCPUs (AMD EPYC)."]}}